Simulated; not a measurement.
{"step": "MoOCl4* → MoOCl3* + Cl*", "covered_by": "N(CH3)2*, 4 in the cell, or 3.0 a nm²", "face": "Mo₃Si(110)", "about": "Part of a network of reactions for the thermal atomic layer deposition of Mo3Si on itself. The slab was cut from the crystal at rev-vdW-DF2's lattice (a = 4.891 Å), and is 6.7 Å thick, with its lowest 44% of atoms held and Si outermost. In rev-vdW-DF2 it had the lowest surface energy of 15 endings of 5 low-index faces that aren't polar, each in its smallest cell, at chemical potentials midway between those of the film's equilibria with its two neighbouring solids. In rev-vdW-DF2's tests of this slab with Cl, CO and an adatom, a finer k-mesh than the energies' moved an energy of adsorption by up to 0.008 eV (0.5%), a wider cell (where the site was the same) by 0.005 eV (0.3%), and more held layers by 0.05 eV (3.1%), where the percentages are of those energies' mean size.", "method": "Plane-wave PAW DFT in our DFT code. rev-vdW-DF2 made the structures and vibrations, from starts that learned potentials proposed, and r²SCAN+rVV10, optB88-vdW and RPBE are single points on those structures. optB88-vdW is close kin to rev-vdW-DF2, so their agreement shows little. RPBE has no dispersion, so it binds large fragments too weakly, to the slab and to each other. A star marks what is adsorbed. Energies are electronic, with no zero-point energy unless they say so. PET-MAD ran with D3 dispersion. The slab is Mo48Si24, with its lowest 32 atoms held, in a cell of 1.35 nm² by 25 Å, with a dipole correction. Its k-mesh is 2×2 shifted for structures and 3×3 shifted for energies, which are extrapolated from a Gaussian smearing of 0.2 eV. Each energy had a search for lower electronic states. rev-vdW-DF2's also tested for a magnet, and the other methods have spin only where it found one. In a bond or a structure the slab's atoms are marked (s) and the layer's (l), and z is from the slab's highest atom under the layer alone. Atoms count as bonded within 1.22 times the sum of their covalent radii plus 0.1 Å, and hollows of different stacking aren't told apart. Wavenumbers are with the slab held still, so by the reduced mass the stretch of a bond to one of its atoms is too low, by up to about half where that atom is much the lighter. The layer is held still too, so the stretch of a heavy atom's bond to one of its light atoms can be several times too low. The layer's copies are spectators, and whatever the equation names is added to them. Every structure has that same count, which stay whole on the slab but are arranged anew, and its energy is taken against the layer alone, as its own search arranged it, which needn't be the lowest way. What is added can squeeze the spectators into the rest of a small cell, which can cost more than on a wide face at this coverage. Only a metal atom that is added, bare or in a complex, may bond to spectators, and not if one of its ligands is their like. Any other bond to one counts as another species, and so as another step. Whether such a layer would form, or last at a process's temperature, isn't tested here. Each reactant and product is at its lowest found, in a cell of its own with the whole layer. But MoOCl4* was sought by landing the free molecule, so a lower form may lie behind a barrier. A path may pass through such a form, and the values still count from the given one.", "the_layer_alone_in_rev-vdW-DF2": {"copies_by_their_bonds": {"N to 1 Mo and 1 Si": 4}}, "search": "The learned potential PET-MAD began 18 scans and 40 guesses with the bonds half made, tried tops in 64 further arrangements of the spectators, and refined the lowest. DFT tried 3 of its lowest paths, and a lower one may exist. Moves between sites, of the spectators too, are taken to be faster than the step.", "known_errors": ["Against 15 barriers of small molecules on Ru, Rh, Ir and NiAl, derived from measurements (three are those of functionals that match molecular beams, one of them RPBE), the mean absolute error was 0.41 eV (46% of the mean size) in rev-vdW-DF2, 0.50 (55%) in r²SCAN+rVV10, 0.35 (39%) in optB88-vdW and 0.16 (18%) in RPBE. On average rev-vdW-DF2 put the 7 from the gas 0.56 eV (77%) too low, the 5 splittings on the surface 0.29 eV (31%) too low and the 3 recombinations 0.28 eV (22%) too high. In rev-vdW-DF2, 29 differences between them of over 0.2 eV (0.87 on average) were 58% off, and 86% had the right sign. So rev-vdW-DF2 missed our pass mark (0.2 eV and 25%, with differences under 50% off and 85% right in sign). RPBE met it. Trends between faces are barely tested. No measured case had a halogen, a precursor or a large ligand, or was on Mo or a silicide.", "In all 26 whole reactions that were checked against tabulated enthalpies (of metal halides, carbonyls and RuO₄), all four methods put the way from the gaseous precursor to the film too far uphill, by a mean 1.6 to 1.9 eV a molecule (47% to 57% of the mean size). Their spread doesn't show this error, and how it's shared among the steps is unknown.", "That check is of clean faces. Among spectators only two values were checked, water's binding among O on Ru and CO's barrier to burning among O on Rh (with 0.44 of a layer, against the measured 0.5), and the mean absolute error was 0.18 eV (20% of the mean size) in rev-vdW-DF2, 0.33 (37%) in r²SCAN+rVV10, 0.18 (21%) in optB88-vdW and 0.27 (30%) in RPBE. These are too few for a pass.", "A lower arrangement may exist. A fragment that is no step's reactant has seldom had such a start.", "Of 161 random states and tops on covered faces, a search twice as long from another seed found one lower by over 0.1 eV for 29 (18%), by 1.12 eV at most, and only a higher one for 25. It found one for 1 of the 2 that had none.", "In 14 random cases with no spin in the narrower cells, VASP's r²SCAN+rVV10 gave the saddles' heights over their two ends within 0.008 eV of this program's on average (1.0% of their mean size), and 0.04 eV at worst."], "outcome": "The top is a saddle that was converged on DFT's forces, with a negative curvature along its mode. DFT relaxations from its two sides gave the structures before and after it. Those could stop at 0.05 eV/Å, so either may be a shelf and no true minimum.", "top_above_the_reactants_eV": {"covered": {"rev-vdW-DF2": 0.22, "r²SCAN+rVV10": 0.18, "optB88-vdW": 0.22, "RPBE": 0.39, "range": "0.21 eV, 83% of their mean size (0.04 eV without RPBE)"}, "clean": {"rev-vdW-DF2": 0.08, "r²SCAN+rVV10": 0.06, "optB88-vdW": 0.05, "RPBE": 0.01}}, "top_above_the_free_molecule_eV": {"covered": {"rev-vdW-DF2": -2.88, "r²SCAN+rVV10": -3.27, "optB88-vdW": -3.06, "RPBE": -0.42, "range": "2.85 eV, 118% of their mean size (0.39 eV without RPBE)", "signs": "agree"}, "clean": {"rev-vdW-DF2": -3.41, "r²SCAN+rVV10": -3.62, "optB88-vdW": -3.44, "RPBE": -1.62}}, "rise_of_the_top_from_the_clean_face_eV": {"rev-vdW-DF2": 0.53, "r²SCAN+rVV10": 0.34, "optB88-vdW": 0.39, "RPBE": 1.2, "range": "0.86 eV, 140% of their mean size (0.19 eV without RPBE)", "signs": "agree"}, "entrance": "PET-MAD pressed the molecule through the layer onto the slab and lifted it off in several ways, and DFT relaxed only the highest point of the lowest one or two, with the height of its centre held and springs that keep its bonds from stretching far, which can raise it. A point whose layer then moved by over 0.8 Å is passed over, so the easiest way in may be lower. It lay 5.7 Å from the slab, and at -0.98 eV against the free molecule in rev-vdW-DF2. So no clear barrier over the gas was seen, but the potential may hide one further in.", "rates": {"about": "By transition-state theory, at kT/h over the highest in free energy of the top and the two sides, with no tunnelling, diffusion or count of equivalent paths. Where two fragments meet, a constant is per site, and is to be multiplied by both coverages. The adsorbate's atoms vibrate harmonically on a rigid slab, with imaginary modes and those under 50 cm⁻¹ raised to that, which understates the entropy of what is loosely bound. They leave out the layer's own vibrations and the entropy of its arrangements. The products apart have no energy here, so no rise to them is counted.", "°C": [200, 300, 400], "forward": {"rev-vdW-DF2_zero_point_change_to_the_top_eV": -0.01, "rev-vdW-DF2_prefactor_over_the_top_at_300_°C_per_s": "3.3e+12", "log10_rate_constant_per_s": {"rev-vdW-DF2": [10.3, 10.7, 10.9], "r²SCAN+rVV10": [10.7, 11.0, 11.3], "optB88-vdW": [10.2, 10.6, 10.9], "RPBE": [8.4, 9.2, 9.7], "range": [2.3, 1.8, 1.6], "range_without_RPBE": [0.5, 0.4, 0.4]}}, "from_the_gas": {"about": "Of an ideal gas that is trapped at every collision, and then either leaves or takes this step, on 15 sites a nm². It assumes a free way to where the path begins, which may be a ready hole in the layer, so the real chance may be orders of magnitude lower.", "collisions_per_site_and_s_at_10_Pa": [5100.0, 4600.0, 4300.0], "log10_chance_per_collision_if_the_way_in_is_free": {"rev-vdW-DF2": [0.0, 0.0, 0.0], "r²SCAN+rVV10": [0.0, 0.0, 0.0], "optB88-vdW": [0.0, 0.0, 0.0], "RPBE": [-2.2, -2.8, -3.2], "range": [2.2, 2.8, 3.2], "range_without_RPBE": [0.0, 0.0, 0.0]}}}, "in_rev-vdW-DF2": {"apart": {"MoOCl4*": "Mo to 2 Mo and 1 Si; Cl to 1 Mo (×2); Cl to 1 Si; O to 1 Mo and 1 Si"}, "along_the_path": {"before": {"eV_against_the_top_on_the_structures_mesh": -0.05, "parting_Mo1–Cl3_Å": 2.66, "bonded": "Mo to 2 Mo and 2 Si; Cl to 1 Mo (×2); Cl to 1 Si; O to 1 Mo and 1 Si"}, "top": {"eV_against_the_top_on_the_structures_mesh": 0.0, "parting_Mo1–Cl3_Å": 3.16, "bonded": "Mo to 2 Mo and 1 Si; Cl to 1 Mo (×2); Cl to 1 Si; O to 1 Mo and 1 Si"}, "after": {"eV_against_the_top_on_the_structures_mesh": -0.07, "parting_Mo1–Cl3_Å": 3.83, "bonded": "Mo to 3 Mo and 1 Si; Cl to 1 Mo (×2); Cl to 1 Si; O to 1 Mo and 1 Si"}}, "at_the_top": {"bonds_to_the_slab_Å": {"Mo1–Si(s)": [2.47], "Mo1–Mo(s)": [2.49, 3.19], "Cl2–Mo(s)": [2.59], "Cl3–Si(s)": [2.17], "Cl4–Mo(s)": [2.49], "O6–Si(s)": [1.71], "O6–Mo(s)": [2.14]}, "own_bonds_Å": {"Mo1–Cl2": 2.45, "Mo1–Cl4": 2.48, "Mo1–Cl5": 2.37, "Mo1–O6": 2.15}, "bader_charge_e": -2.52, "bader_charges_e": {"Mo1": 1.18, "Cl2": -0.57, "Cl3": -0.71, "Cl4": -0.52, "Cl5": -0.55, "O6": -1.35}, "work_function_eV": {"the_layer_alone": 3.42, "with_it": 4.57}, "wavenumbers_cm-1": "51i 76 79 106 120 139 152 160 178 191 233 254 267 276 324 330 405 557", "to_the_nearest_spectators_Å": ["Cl4–H(l) 2.60", "Cl3–H(l) 2.87", "Cl2–H(l) 3.01"], "structure_Å": "Mo1 0.00 0.00 1.57; Cl2 -0.85 2.25 2.02; Cl3 -3.10 -0.17 2.14; Cl4 2.41 -0.49 1.87; Cl5 -0.12 -0.68 3.84; O6 0.18 -2.07 1.01; Mo(s) -0.48 -0.94 -0.69; Mo(s) -1.26 2.05 -0.52; Si(s) 1.18 1.34 -0.14; Si(s) -2.87 -0.12 -0.02; Mo(s) 2.79 -0.66 -0.59; Si(s) 1.21 -2.95 -0.03; H(l) 4.72 0.32 2.76; H(l) -4.31 2.38 1.65; H(l) -1.29 5.19 1.55"}}, "run_times": ["a search for a fragment's layers with the learned potential PET-MAD (162 atoms): 3,865 s on 16 vCPUs (AMD EPYC).", "anneals by molecular dynamics, and relaxations with a learned potential, and not DFT (108 atoms): 82 s on one shared H100.", "relaxations with a learned potential, and not DFT (108 atoms): 1 s on one shared H100.", "rev-vdW-DF2 relaxation of a slab in our DFT code, 5 runs (108 atoms): 122 to 215 s each on 16 vCPUs (AMD EPYC).", "rev-vdW-DF2 single point on a slab in our DFT code, with a search for lower electronic states, 3 runs (108 to 114 atoms): 32 to 347 s each on 16 vCPUs (AMD EPYC).", "a search for a fragment's poses with the learned potential PET-MAD (78 atoms): 909 s on 16 vCPUs (AMD EPYC).", "a search for a step's saddles with the learned potential PET-MAD, 2 runs (78 to 114 atoms): 491 to 2,528 s each on 16 vCPUs (AMD EPYC).", "a search for a fragment's poses among spectators with the learned potential PET-MAD (114 atoms): 1,231 s on 16 vCPUs (AMD EPYC).", "rev-vdW-DF2 search for a saddle and its ends in our DFT code, with the learned potential PET-MAD choosing the steps (114 atoms): 1,724 s on 16 vCPUs (AMD EPYC).", "r²SCAN+rVV10 single point on a slab in our DFT code, with a search for lower electronic states, 2 runs (108 to 114 atoms): 222 to 265 s each on 16 vCPUs (AMD EPYC, Intel Xeon).", "optB88-vdW single point on a slab in our DFT code, with a search for lower electronic states, 2 runs (108 to 114 atoms): 64 to 67 s each on 16 vCPUs (AMD EPYC).", "RPBE single point on a slab in our DFT code, with a search for lower electronic states, 2 runs (108 to 114 atoms): 54 to 168 s each on 16 vCPUs (AMD EPYC, Intel Xeon).", "rev-vdW-DF2 force constants of an adsorbate by finite differences in our DFT code (114 atoms): 768 s on 16 vCPUs (Intel Xeon)."]}